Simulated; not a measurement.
{"formula": "Mn3FeTe6", "space_group": "R3", "property": "magnetic moments under pressure", "method": {"name": "r²SCAN, from cells of slightly less and more volume with the shape and atoms relaxed, at 0 K", "program": "dft", "known_error": "In our tests of r²SCAN on three strongly magnetic metals, the net moment's fall with pressure was within 12% of the measured one in two of them, but three times too small in YFe₂, and in 29 crystals whose d ln m/d ln V was 1 or more, another meta-GGA found no magnetic order in half, and typically differed by a factor of two in the rest."}, "notes": ["The values leave out spin–orbit coupling.", "The remaining notes are on the crystal's structure and ground state.", "r²SCAN can give a metal moments that are too large, or that the real one lacks, and can choose the wrong order."], "values": {"log_moment_slope_with_log_volume": 0.65, "hydrostatic_bulk_modulus_GPa": 45.7}, "structure": {"cell": {"a": 7.021, "c": 18.297}, "sites": [["Mn", "3a", 0, 0, 0], ["Mn", "3a", 0, 0, 0.1818], ["Mn", "3a", 0, 0, 0.5], ["Fe", "3a", 0, 0, 0.681], ["Te", "9b", -0.0156, 0.6524, 0.9246], ["Te", "9b", -0.0125, 0.3336, 0.423]], "relaxed_in": "r²SCAN", "starting_structure": "a calculated one from the Alexandria database"}, "ground_state": {"method": "r²SCAN", "program": "dft", "energy_above_hull_meV_per_atom": 72, "magnetic_order": "ferrimagnetic"}, "notes_on_the_results": {"notes": ["With 2% less and more volume (steps of 0.02 in ln V), and the shape and atoms relaxed, in the same magnetic order, the pressure changes by +0.95 and −0.88 GPa, which is a bulk modulus of 45.7 GPa. Each 1% of volume changes a by 0.29% and c by 0.42%.", "The integral of the spin density's size, which is 1.79 μB per atom, changes by −1.31% when squeezed and by +1.28% when stretched, so d ln m/d ln V is 0.65. The net moment changes by +0.023 and −0.022 μB per formula unit."]}, "run_times": {"this_property": ["r²SCAN relaxation in a fixed cell, 5 runs (10 atoms, 7×7×7 k-mesh, spin-polarised): from 34 s to 85 s (both of those: 4 steps) on 16 vCPUs, summing to 5.1 min."]}}